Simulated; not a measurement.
{"material": "amorphous SiO₂/largely crystalline HfO₂ with an oxide layer of 50% Nd and 50% Sc", "family": "dipole layers between amorphous silica and largely crystalline hafnia", "design": {"dopant": "Sc", "codopant": "Nd", "share": 50}, "added_cations_1e14_per_cm2": {"Nd": 3.63, "Sc": 3.63}, "method": "Learned potentials made this structure. NEP89 quenched the two films, and PET-MAD relaxed them, and then, with every mass set to 25 u, melted the middle of the stack at 5000 K, held it at 3200 K for 4.5 ps, cooled it to 1400 K in 9 ps and then to 100 K, and relaxed it. r²SCAN in our DFT code at 500 eV (PAW, Γ point, dipole correction) then relaxed it for up to 12 steps, towards 0.12 eV/Å. Atoms tagged 0 stayed where the potentials put them, and those tagged 2 moved as one body. The undoped stacks' and crystalline oxides' values were calculated beforehand in our DFT code, with the same PAW files. A threshold shift is the vacuum step of a blank, which is the same stack with a layer of HfO₂, less this stack's. The learned potential is poor for open 4f shells, so it melted La in place of Nd, and only the DFT relaxation tells the two apart. There Nd is trivalent, with its 4f electrons held in the core, so their levels are left out of the gap.", "check_against_measurements": "This method missed its check: for six elements, differences between mean shifts were 0.32 V off, where 0.25 was allowed and predicting no change gives 0.44. That supports a large change's direction, and not its size. The other quantities are unchecked. No measured shift was compared for Nd. Measured with Sc alone, in other stacks: −0.05 V for a whole film of its oxide, with fixed charge taken out (Adachi et al., ECS Transactions 11(4), 157, 2007).", "limits": "There is no silicon channel, gate metal or fixed charge, and the layer was put at the interface by hand. The potentials have no explicit long-range electrostatics. PET-MAD's energies favour large dipoles more than r²SCAN's do, so it probably exaggerates differences between layers. The slab's free faces can set its gap. The melt's height is fixed by an assumed volume for each oxide, which the added thickness mostly repeats.", "note": "This is one small glass. Its step scatters from glass to glass by 0.6 to 1.2 V, depending on the layer, so only the mean of many is a prediction. A state's shares are as our DFT code divides it among the atoms, and another division would give other shares.", "caution": "Some of these results are doubtful; see the notes after them.", "zero_of_the_shifts": "The blank only adds HfO₂ to HfO₂, which should shift nothing, yet its vacuum step lies 0.26 ± 0.05 V from that of the stack with no layer, for an unknown cause. So the zero of these shifts is unsure by about that much, and those from the blank were mostly more negative than the measured ones.", "threshold_shift_of_all_cells_V": {"mean": -0.433, "standard_error": 0.063, "cells": 128, "mean_from_the_stack_with_no_layer": -0.168}, "r2SCAN": {"vacuum_step_hafnia_less_silica_eV": -1.231, "slab_gap_eV": 4.294, "highest_filled_state_shares": {"O": 0.95, "Si": 0.02, "Hf": 0.0, "Nd": 0.01, "Sc": 0.01}, "lowest_empty_state_shares": {"O": 0.4, "Si": 0.0, "Hf": 0.6, "Nd": 0.0, "Sc": 0.0}, "threshold_shift_V": -0.288, "largest_force_left_eV_per_angstrom": 0.116, "dopants": {"Nd": {"effective_coordination_number": 5.77, "oxygen_bond_angstrom": 2.439, "share_of_its_oxygens_on_Si": 0.32, "share_of_its_oxygens_on_Hf": 0.63}, "Sc": {"effective_coordination_number": 4.47, "oxygen_bond_angstrom": 2.045, "share_of_its_oxygens_on_Si": 0.39, "share_of_its_oxygens_on_Hf": 0.61}}, "Si_O_Si_bridges": 43, "oxygens_on_one_Si": 10, "O_O_bonds": 0}, "structure_from_the_learned_potentials": {"cell_angstrom": [10.5, 10.5, 29.0], "elements": "O Si O Si O O O Si O O Si Si O O Si Si O Si O Si O O O O O O Si O O Si Si O Si O O O O O O O O O Si O Si Si Si Si O O O O O O O O Si Si O O O O Si Si O O Si O O O O Si O O Hf O Hf O O O O O O O Hf Hf O Hf O O O O O O O O O O O Hf O Hf O O O Hf Hf O Hf O Hf O O O O Hf O O O O O Hf Hf Hf O Hf O Hf O O O O O Hf Hf O Hf Hf Hf O Hf O Hf O O O O O Nd O O Nd Sc O O O Nd O O Sc O Sc Nd Sc", "tags": "10011010111001110001011000111001110010000001100101111000100010110011111012112111111111122212211122222221211122212221212122211111222121122221112211111111111111111111", "positions_angstrom": [[5.827, 1.858, 12.495], [8.084, 5.656, 6.648], [2.458, 1.23, 7.844], [2.264, 0.898, 11.619], [2.26, 5.089, 12.044], [4.621, 7.228, 5.553], [2.305, 3.347, 9.856], [8.967, 0.831, 7.232], [4.3, 6.229, 9.982], [5.671, 8.316, 10.558], [2.707, 3.718, 11.362], [7.81, 8.662, 6.849], [7.625, 8.585, 8.482], [8.233, 6.931, 10.494], [2.21, 6.735, 12.241], [6.605, 9.22, 9.606], [8.011, 5.58, 8.276], [2.859, 3.557, 5.815], [8.404, 7.239, 6.321], [7.755, 6.92, 12.04], [5.014, 1.647, 7.29], [8.007, 8.426, 12.552], [1.931, 10.29, 12.69], [6.356, 9.006, 6.217], [0.539, 3.223, 8.012], [4.599, 8.04, 8.016], [5.0, 2.114, 11.153], [9.395, 4.703, 10.757], [3.78, 7.239, 12.304], [5.016, 5.669, 5.967], [3.93, 6.607, 8.442], [7.432, 10.131, 10.696], [1.224, 7.394, 9.281], [2.082, 2.459, 12.26], [9.648, 1.973, 6.283], [4.716, 5.544, 7.545], [1.269, 0.83, 10.32], [10.43, 6.488, 9.0], [6.643, 5.344, 5.883], [5.637, 10.237, 8.806], [2.336, 6.854, 8.2], [2.965, 3.714, 7.426], [6.07, 1.26, 8.437], [5.433, 4.965, 16.54], [4.975, 7.028, 11.233], [10.417, 3.417, 6.494], [4.815, 8.59, 6.487], [8.613, 9.755, 11.789], [9.85, 0.458, 8.526], [9.937, 9.607, 10.93], [5.372, 9.412, 13.749], [1.647, 7.238, 10.816], [0.0, 4.306, 13.44], [3.967, 4.629, 5.22], [7.546, 1.38, 7.79], [0.984, 8.976, 9.092], [5.093, 8.488, 15.017], [3.644, 0.997, 6.702], [3.87, 9.921, 6.272], [9.304, 4.615, 6.263], [4.325, 3.584, 11.45], [1.226, 3.705, 5.511], [9.038, 5.84, 9.587], [9.228, 4.478, 12.443], [8.76, 9.914, 6.444], [3.258, 1.998, 5.455], [0.239, 10.258, 9.68], [3.801, 0.997, 11.036], [5.863, 2.156, 9.778], [0.763, 3.982, 16.556], [8.625, 0.293, 12.993], [2.073, 2.758, 8.378], [6.576, 1.264, 15.098], [3.261, 9.086, 21.958], [10.321, 1.068, 19.489], [6.603, 2.672, 18.012], [1.509, 7.971, 22.244], [1.481, 7.83, 20.08], [5.012, 2.612, 20.081], [9.942, 9.703, 18.663], [9.984, 4.551, 18.9], [3.13, 5.383, 17.867], [5.536, 9.432, 16.291], [6.467, 7.627, 17.981], [3.329, 1.272, 19.554], [3.241, 6.616, 19.585], [4.966, 0.039, 20.017], [10.26, 0.058, 23.347], [8.508, 4.156, 23.773], [5.007, 4.155, 23.78], [8.506, 2.115, 20.085], [8.511, 1.35, 23.722], [1.511, 9.41, 23.77], [5.024, 7.844, 20.108], [4.976, 5.344, 19.688], [1.752, 0.075, 19.162], [10.258, 9.086, 21.957], [8.508, 9.408, 23.773], [5.009, 6.599, 23.723], [3.26, 5.306, 23.349], [10.256, 1.309, 21.762], [3.261, 0.055, 23.349], [1.506, 6.6, 23.716], [7.385, 5.22, 18.408], [1.505, 1.351, 23.719], [6.646, 1.362, 19.619], [1.512, 3.997, 18.406], [7.041, 10.288, 18.452], [6.759, 0.056, 23.349], [3.262, 3.836, 21.958], [8.507, 2.72, 22.247], [8.554, 7.347, 20.09], [6.755, 3.837, 21.959], [3.261, 1.309, 21.767], [5.01, 9.407, 23.776], [4.616, 0.931, 15.878], [6.754, 6.56, 21.767], [3.248, 2.854, 18.191], [6.757, 9.088, 21.957], [1.67, 5.321, 19.932], [10.259, 6.558, 21.762], [8.508, 7.971, 22.246], [6.758, 5.305, 23.351], [1.295, 8.857, 18.047], [8.246, 4.609, 15.97], [10.363, 6.394, 19.639], [3.322, 8.15, 18.126], [5.177, 9.253, 18.436], [1.512, 4.158, 23.772], [3.26, 6.559, 21.765], [5.012, 1.35, 23.725], [4.314, 2.815, 15.353], [8.51, 6.597, 23.716], [7.166, 6.262, 16.554], [6.702, 6.57, 19.693], [10.26, 3.834, 21.957], [5.009, 7.969, 22.248], [1.511, 2.72, 22.245], [10.26, 5.306, 23.346], [1.39, 2.471, 19.958], [4.984, 3.957, 18.26], [0.418, 7.031, 17.823], [5.008, 2.719, 22.249], [6.758, 1.311, 21.765], [4.166, 0.5, 17.772], [6.215, 6.353, 12.076], [3.511, 8.116, 15.205], [1.366, 7.342, 13.473], [0.018, 5.999, 15.195], [0.787, 9.225, 16.123], [8.624, 7.518, 16.036], [2.004, 3.048, 14.765], [8.611, 3.551, 17.782], [8.687, 5.996, 12.978], [8.031, 3.487, 12.784], [2.502, 5.275, 14.989], [8.655, 9.723, 16.8], [9.729, 1.797, 17.771], [2.885, 0.534, 15.105], [3.778, 6.155, 16.041], [5.777, 7.017, 15.167], [1.999, 9.305, 14.453], [6.444, 3.541, 14.368], [6.679, 0.338, 13.362]]}, "structure_after_r2SCAN": {"cell_angstrom": [10.5, 10.5, 29.0], "elements": "O Si O Si O O O Si O O Si Si O O Si Si O Si O Si O O O O O O Si O O Si Si O Si O O O O O O O O O Si O Si Si Si Si O O O O O O O O Si Si O O O O Si Si O O Si O O O O Si O O Hf O Hf O O O O O O O Hf Hf O Hf O O O O O O O O O O O Hf O Hf O O O Hf Hf O Hf O Hf O O O O Hf O O O O O Hf Hf Hf O Hf O Hf O O O O O Hf Hf O Hf Hf Hf O Hf O Hf O O O O O Nd O O Nd Sc O O O Nd O O Sc O Sc Nd Sc", "tags": "10011010111001110001011000111001110010000001100101111000100010110011111012112111111111122212211122222221211122212221212122211111222121122221112211111111111111111111", "positions_angstrom": [[5.792, 1.852, 12.417], [8.084, 5.656, 6.648], [2.458, 1.23, 7.844], [2.301, 0.892, 11.479], [2.198, 5.069, 11.968], [4.621, 7.228, 5.553], [2.294, 3.362, 9.835], [8.967, 0.831, 7.232], [4.302, 6.201, 9.965], [5.658, 8.291, 10.549], [2.705, 3.713, 11.331], [7.81, 8.662, 6.849], [7.625, 8.585, 8.482], [8.261, 6.914, 10.469], [2.197, 6.699, 12.193], [6.595, 9.207, 9.609], [8.011, 5.58, 8.276], [2.859, 3.557, 5.815], [8.404, 7.239, 6.321], [7.768, 6.846, 12.001], [5.014, 1.647, 7.29], [7.994, 8.353, 12.537], [1.995, 10.179, 12.425], [6.356, 9.006, 6.217], [0.539, 3.223, 8.012], [4.599, 8.04, 8.016], [4.998, 2.162, 11.076], [9.392, 4.642, 10.668], [3.787, 7.158, 12.301], [5.016, 5.669, 5.967], [3.93, 6.607, 8.442], [7.42, 10.092, 10.744], [1.223, 7.396, 9.263], [2.118, 2.414, 12.204], [9.648, 1.973, 6.283], [4.716, 5.544, 7.545], [1.24, 0.887, 10.239], [10.43, 6.488, 9.0], [6.643, 5.344, 5.883], [5.637, 10.237, 8.806], [2.336, 6.854, 8.2], [2.965, 3.714, 7.426], [6.07, 1.26, 8.437], [5.382, 4.951, 16.089], [4.98, 6.982, 11.214], [10.417, 3.417, 6.494], [4.815, 8.59, 6.487], [8.642, 9.676, 11.792], [9.85, 0.458, 8.526], [9.947, 9.585, 10.913], [5.124, 9.596, 13.521], [1.697, 7.251, 10.774], [-0.023, 4.137, 13.297], [3.967, 4.629, 5.22], [7.546, 1.38, 7.79], [0.984, 8.976, 9.092], [4.949, 8.518, 14.704], [3.644, 0.997, 6.702], [3.87, 9.921, 6.272], [9.304, 4.615, 6.263], [4.322, 3.621, 11.391], [1.226, 3.705, 5.511], [9.048, 5.818, 9.561], [9.199, 4.362, 12.331], [8.76, 9.914, 6.444], [3.258, 1.998, 5.455], [0.237, 10.257, 9.664], [3.812, 1.046, 10.871], [5.905, 2.205, 9.739], [0.601, 3.991, 16.269], [8.671, 0.184, 13.024], [2.073, 2.758, 8.378], [6.581, 1.182, 14.911], [3.189, 9.149, 21.521], [10.249, 1.092, 19.078], [6.556, 2.73, 17.575], [1.437, 8.035, 21.806], [1.383, 7.906, 19.65], [4.942, 2.68, 19.632], [9.875, 9.71, 18.338], [9.908, 4.606, 18.561], [3.081, 5.436, 17.48], [5.426, 9.427, 15.972], [6.349, 7.629, 17.564], [3.264, 1.334, 19.124], [3.182, 6.685, 19.166], [4.891, 0.106, 19.622], [10.188, 0.122, 22.909], [8.436, 4.22, 23.335], [4.935, 4.219, 23.343], [8.434, 2.197, 19.638], [8.439, 1.414, 23.284], [1.44, 9.474, 23.333], [4.964, 7.896, 19.697], [4.904, 5.398, 19.262], [1.682, 0.164, 18.7], [10.187, 9.149, 21.52], [8.436, 9.471, 23.335], [4.937, 6.662, 23.286], [3.189, 5.369, 22.911], [10.184, 1.372, 21.325], [3.189, 0.118, 22.912], [1.434, 6.663, 23.278], [7.32, 5.249, 18.006], [1.433, 1.415, 23.282], [6.582, 1.412, 19.172], [1.45, 4.072, 18.072], [6.993, 10.312, 18.064], [6.688, 0.12, 22.912], [3.19, 3.9, 21.52], [8.436, 2.784, 21.809], [8.478, 7.407, 19.654], [6.683, 3.9, 21.522], [3.189, 1.372, 21.329], [4.938, 9.47, 23.339], [4.479, 0.863, 15.44], [6.682, 6.623, 21.33], [3.157, 2.916, 17.757], [6.685, 9.151, 21.519], [1.601, 5.409, 19.557], [10.187, 6.622, 21.325], [8.436, 8.035, 21.809], [6.686, 5.368, 22.913], [1.213, 8.914, 17.681], [8.196, 4.628, 15.62], [10.279, 6.466, 19.216], [3.239, 8.247, 17.764], [5.122, 9.301, 18.062], [1.44, 4.221, 23.335], [3.189, 6.623, 21.328], [4.941, 1.413, 23.288], [4.249, 2.75, 14.961], [8.439, 6.66, 23.279], [7.097, 6.309, 16.156], [6.635, 6.602, 19.268], [10.188, 3.898, 21.52], [4.937, 8.032, 21.81], [1.439, 2.784, 21.808], [10.188, 5.369, 22.908], [1.319, 2.529, 19.548], [4.912, 3.99, 17.853], [0.413, 7.022, 17.382], [4.936, 2.782, 21.812], [6.686, 1.374, 21.328], [4.156, 0.594, 17.374], [6.23, 6.288, 12.013], [3.379, 8.138, 14.944], [1.269, 7.319, 13.357], [-0.07, 5.937, 14.977], [0.563, 9.335, 15.807], [8.571, 7.544, 15.709], [1.871, 2.997, 14.58], [8.58, 3.58, 17.427], [8.717, 5.901, 12.902], [7.973, 3.408, 12.619], [2.398, 5.217, 14.712], [8.642, 9.786, 16.412], [9.622, 1.758, 17.351], [2.628, 0.579, 14.88], [3.708, 6.142, 15.644], [5.702, 7.086, 14.77], [1.832, 9.306, 14.209], [6.461, 3.42, 14.301], [6.671, 0.302, 13.161]]}, "notes_on_the_results": {"known_limit": "Where our DFT code holds a lanthanide's 4f shell in the core, it uses pslibrary's PAW files with an added f projector. That projector was set by agreement with VASP, so a repeat in VASP isn't wholly independent. "}, "run_times": ["melt and quench of 2 cells with the learned potential PET-MAD, 64 runs (164 atoms): 2,202 to 6,378 s each on 4 vCPUs (AMD EPYC, Intel Xeon).", "r²SCAN relaxation in our DFT code, 128 runs (164 atoms): 132 to 704 s each on 16 vCPUs (AMD EPYC, Intel Xeon).", "HSE06 single point in our DFT code, 4 runs (164 atoms): 435 to 778 s each on 16 vCPUs (AMD EPYC)."]}